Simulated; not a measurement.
{"material": "amorphous SiO₂/largely crystalline HfO₂ with an oxide layer of 50% La and 50% W, at 10.9×10¹⁴ cations/cm²", "family": "thinner and thicker dipole layers between amorphous silica and largely crystalline hafnia", "design": {"dopant": "W", "codopant": "La", "share": 50, "cations": 12}, "added_cations_1e14_per_cm2": {"La": 5.44, "W": 5.44}, "method": "Learned potentials made this structure. NEP89 quenched the two films, and PET-MAD relaxed them, and then, with every mass set to 25 u, melted the middle of the stack at 5000 K, held it at 3200 K for 4.5 ps, cooled it to 1400 K in 9 ps and then to 100 K, and relaxed it. r²SCAN at 500 eV (PAW, Γ point, dipole correction) then relaxed it for up to 12 steps, towards 0.12 eV/Å. Atoms tagged 0 stayed where the potentials put them, and those tagged 2 moved as one body. The undoped stacks' and crystalline oxides' values were calculated beforehand in the DFT code, with the same PAW files. A threshold shift is the vacuum step of a blank, which is the same stack with a layer of HfO₂, less this stack's. The blank's layer has as many cations as this one. What HSE06 adds to the blank is taken from a blank with eight. No cell was tested for whether bonds still join the silica to the hafnia.", "check_against_measurements": "At this dose the method failed its check. With La, Al and Y, mean shifts from the blank were 0.37 V off, where predicting no shift gives 0.29, though the three came out in the measured order. From the stack with no layer, which wasn't the check's zero, they were 0.20 V off. The measured values were interpolated or scaled from other doses, and the other elements and quantities are unchecked at this one. Measured with La alone, in other stacks: −55 mV for each 10¹⁴/cm² (Suarez-Segovia et al., IEEE Electron Device Letters), and −0.35 V from a cap of unknown dose (Sato et al., VLSI Symposium 2008). No measured shift was compared for W.", "limits": "There is no silicon channel, gate metal or fixed charge, and the layer was put at the interface by hand. The potentials have no explicit long-range electrostatics. PET-MAD's energies favour large dipoles more than r²SCAN's do, so it probably exaggerates differences between layers. The slab's free faces can set its gap. The melt's height is fixed by an assumed volume for each oxide, which the added thickness mostly repeats.", "note": "This is one small glass. Its step scatters from glass to glass by 0.6 to 1.2 V, depending on the layer, so only the mean of many is a prediction. A state's shares are as the DFT code divides it among the atoms, and another division would give other shares.", "zero_of_the_shifts": "The blank only adds HfO₂ to HfO₂, which should shift nothing, yet its vacuum step lies 0.41 ± 0.05 V from that of the stack with no layer, for an unknown cause. So the zero of these shifts is unsure by about that much, and those from the blank were mostly more negative than the measured ones.", "threshold_shift_of_all_cells_V": {"mean": -0.725, "standard_error": 0.071, "cells": 125, "mean_from_the_stack_with_no_layer": -0.318}, "r2SCAN": {"vacuum_step_hafnia_less_silica_eV": -2.468, "slab_gap_eV": 2.794, "highest_filled_state_shares": {"O": 0.94, "Si": 0.04, "Hf": 0.0, "W": 0.0, "La": 0.02}, "lowest_empty_state_shares": {"O": 0.38, "Si": 0.0, "Hf": 0.03, "W": 0.55, "La": 0.04}, "threshold_shift_V": -0.323, "largest_force_left_eV_per_angstrom": 0.11, "dopants": {"La": {"effective_coordination_number": 5.32, "oxygen_bond_angstrom": 2.421, "share_of_its_oxygens_on_Si": 0.25, "share_of_its_oxygens_on_Hf": 0.25}, "W": {"effective_coordination_number": 4.26, "oxygen_bond_angstrom": 1.809, "share_of_its_oxygens_on_Si": 0.0, "share_of_its_oxygens_on_Hf": 0.25}}, "Si_O_Si_bridges": 45, "oxygens_on_one_Si": 6, "O_O_bonds": 0}, "structure_from_the_learned_potentials": {"cell_angstrom": [10.5, 10.5, 32.0], "elements": "O O O O O O Si O O O O Si O Si O O O O O O Si Si O O O Si O O Si Si O O Si O O O Si Si O O O Si O Si O Si O O O O O Si Si Si O O Si Si O Si O Si O Si O O O Si O O O Si O Hf Hf O O Hf O Hf Hf O O Hf O O Hf O O O O O Hf Hf Hf O O O O O O Hf O Hf O O O Hf O Hf O Hf Hf Hf O O Hf O O O O O O Hf O O O O O O O O Hf O O O Hf Hf O O Hf Hf O O W O O O O La O O O O O W La O O O W O W O O W O O O O O O O O La La La O O O W La O", "tags": "011100101001001010101011100101000010110010110100011001110010010011011101122211221122222221111111222122221222111221111121211112221121122121222111111111111111111111111111111111111111111", "positions_angstrom": [[5.513, 0.102, 5.563], [9.769, 0.743, 9.956], [9.662, 0.781, 17.077], [6.324, 6.779, 10.164], [1.048, 9.253, 6.327], [4.401, 6.578, 8.452], [4.319, 3.421, 9.684], [0.268, 1.223, 5.522], [3.433, 9.411, 13.966], [9.171, 1.807, 7.508], [7.974, 6.078, 5.394], [4.386, 0.133, 13.564], [6.774, 4.021, 6.372], [9.333, 6.546, 8.136], [8.195, 10.431, 11.948], [2.059, 8.61, 8.64], [9.662, 8.742, 10.622], [5.366, 3.629, 8.454], [9.302, 6.423, 9.741], [2.837, 3.448, 9.014], [5.229, 7.614, 9.359], [8.251, 4.642, 6.173], [4.349, 4.547, 10.867], [7.193, 4.776, 11.941], [0.92, 1.247, 14.832], [6.03, 10.327, 8.577], [4.247, 4.987, 6.409], [6.409, 0.155, 10.082], [10.263, 1.562, 8.661], [2.672, 8.857, 10.105], [8.074, 7.434, 7.581], [4.642, 2.486, 6.155], [9.298, 1.867, 5.888], [9.106, 3.44, 5.451], [0.306, 10.304, 12.352], [2.879, 0.58, 6.062], [6.705, 0.491, 11.656], [1.491, 6.271, 11.468], [4.71, 0.629, 8.037], [7.489, 8.835, 5.467], [3.305, 1.153, 12.728], [4.408, 0.924, 6.447], [0.009, 6.617, 12.078], [2.967, 1.346, 11.161], [7.22, 0.104, 7.524], [4.17, 5.171, 12.381], [5.75, 8.758, 8.34], [9.016, 5.047, 7.562], [2.831, 7.26, 6.506], [1.804, 2.506, 11.159], [2.54, 10.41, 10.528], [1.318, 0.357, 6.443], [1.547, 7.996, 7.233], [1.51, 3.556, 9.923], [2.629, 5.782, 12.519], [1.895, 7.821, 11.104], [7.268, 7.373, 6.148], [4.265, 6.544, 6.829], [7.955, 7.245, 12.019], [5.257, 3.793, 6.841], [1.049, 0.831, 7.98], [6.687, 6.253, 11.675], [5.643, 7.14, 6.187], [7.098, 10.354, 5.912], [5.602, 10.198, 12.582], [4.204, 8.414, 10.319], [0.276, 7.023, 7.516], [9.645, 10.25, 11.256], [5.258, 6.389, 12.51], [0.208, 3.054, 9.153], [8.124, 0.929, 5.25], [9.301, 7.264, 11.127], [4.444, 9.589, 16.708], [0.421, 1.88, 26.319], [0.422, 7.135, 26.317], [5.674, 3.033, 26.741], [0.385, 9.652, 21.228], [5.651, 3.773, 21.232], [9.176, 8.285, 26.742], [9.173, 9.72, 25.214], [0.523, 0.785, 22.502], [9.21, 7.231, 22.935], [2.167, 8.282, 26.744], [7.421, 7.136, 26.322], [7.421, 0.631, 24.733], [3.921, 0.631, 24.731], [2.172, 4.469, 25.221], [5.672, 8.284, 26.75], [9.172, 5.842, 26.691], [5.564, 7.33, 22.898], [7.635, 10.064, 21.007], [2.006, 7.246, 22.458], [5.665, 8.726, 21.378], [2.303, 8.838, 21.127], [7.648, 0.777, 22.625], [9.078, 2.188, 19.519], [7.425, 3.357, 24.926], [3.922, 5.882, 24.736], [0.425, 5.874, 24.738], [4.766, 1.231, 14.715], [0.423, 3.348, 24.928], [3.921, 7.133, 26.322], [5.669, 0.593, 26.688], [2.171, 9.718, 25.212], [3.877, 4.93, 21.042], [0.422, 8.598, 24.919], [2.174, 5.84, 26.692], [5.673, 4.473, 25.216], [0.37, 4.247, 21.343], [3.796, 0.803, 22.671], [7.397, 4.841, 21.081], [5.671, 9.721, 25.218], [9.176, 4.471, 25.22], [7.417, 6.136, 22.665], [5.648, 4.002, 19.109], [9.064, 4.721, 23.068], [2.255, 3.376, 21.378], [9.359, 1.953, 22.436], [2.17, 3.03, 26.749], [0.883, 3.974, 16.356], [3.922, 3.356, 24.931], [1.543, 8.888, 16.315], [2.212, 4.771, 23.064], [3.808, 6.237, 22.605], [5.639, 4.727, 23.038], [9.171, 0.59, 26.686], [3.923, 8.604, 24.933], [0.421, 0.624, 24.734], [2.143, 1.993, 23.005], [9.18, 9.947, 23.082], [7.421, 5.883, 24.738], [3.949, 10.042, 21.108], [9.169, 8.544, 21.408], [9.172, 3.032, 26.746], [5.67, 5.842, 26.69], [4.202, 2.369, 21.498], [7.422, 1.887, 26.315], [0.341, 5.874, 22.607], [7.421, 8.604, 24.931], [2.17, 0.588, 26.684], [3.921, 1.883, 26.317], [8.958, 3.472, 21.034], [2.233, 9.929, 22.992], [7.357, 7.548, 21.185], [10.027, 6.6, 18.921], [4.359, 4.075, 13.551], [0.84, 6.417, 14.798], [1.334, 5.112, 10.365], [4.09, 3.473, 16.855], [6.922, 3.38, 13.685], [5.685, 6.572, 17.5], [6.901, 3.59, 16.41], [6.998, 2.323, 21.539], [7.058, 9.042, 16.939], [5.734, 10.239, 22.966], [5.697, 3.064, 17.545], [7.947, 0.075, 18.629], [1.245, 6.467, 18.524], [2.485, 0.832, 17.312], [5.895, 8.954, 19.292], [10.345, 5.31, 15.714], [2.304, 3.709, 19.342], [2.666, 9.522, 17.481], [1.92, 9.414, 19.154], [9.677, 9.474, 14.818], [9.785, 0.668, 15.257], [6.028, 1.378, 17.968], [9.359, 5.024, 19.36], [3.987, 7.535, 20.898], [10.482, 6.945, 20.799], [4.281, 1.96, 10.421], [1.197, 1.688, 20.751], [9.529, 6.31, 17.043], [3.603, 7.876, 18.095], [0.811, 2.196, 18.489], [3.529, 5.606, 18.708], [1.29, 8.783, 13.753], [9.171, 8.252, 19.141], [6.653, 2.031, 12.016], [8.496, 1.628, 14.553], [5.562, 8.34, 17.619], [2.972, 2.597, 14.826], [9.145, 4.623, 14.656]]}, "structure_after_r2SCAN": {"cell_angstrom": [10.5, 10.5, 32.0], "elements": "O O O O O O Si O O O O Si O Si O O O O O O Si Si O O O Si O O Si Si O O Si O O O Si Si O O O Si O Si O Si O O O O O Si Si Si O O Si Si O Si O Si O Si O O O Si O O O Si O Hf Hf O O Hf O Hf Hf O O Hf O O Hf O O O O O Hf Hf Hf O O O O O O Hf O Hf O O O Hf O Hf O Hf Hf Hf O O Hf O O O O O O Hf O O O O O O O O Hf O O O Hf Hf O O Hf Hf O O W O O O O La O O O O O W La O O O W O W O O W O O O O O O O O La La La O O O W La O", "tags": "011100101001001010101011100101000010110010110100011001110010010011011101122211221122222221111111222122221222111221111121211112221121122121222111111111111111111111111111111111111111111", "positions_angstrom": [[5.513, 0.102, 5.563], [9.771, 0.741, 9.949], [9.717, 0.975, 16.98], [6.365, 6.812, 10.125], [1.048, 9.253, 6.327], [4.401, 6.578, 8.452], [4.322, 3.418, 9.677], [0.268, 1.223, 5.522], [3.544, 9.417, 13.989], [9.171, 1.807, 7.508], [7.974, 6.078, 5.394], [4.457, 0.155, 13.552], [6.774, 4.021, 6.372], [9.333, 6.546, 8.136], [8.222, 10.437, 11.941], [2.059, 8.61, 8.64], [9.778, 8.763, 10.707], [5.366, 3.629, 8.454], [9.33, 6.465, 9.743], [2.837, 3.448, 9.014], [5.232, 7.618, 9.349], [8.251, 4.642, 6.173], [4.379, 4.564, 10.839], [7.265, 4.823, 11.855], [1.051, 1.345, 14.798], [6.03, 10.327, 8.577], [4.247, 4.987, 6.409], [6.422, 0.158, 10.076], [10.263, 1.562, 8.661], [2.681, 8.846, 10.1], [8.074, 7.434, 7.581], [4.642, 2.486, 6.155], [9.298, 1.867, 5.888], [9.106, 3.44, 5.451], [0.33, 10.446, 12.38], [2.879, 0.58, 6.062], [6.743, 0.509, 11.636], [1.517, 6.26, 11.478], [4.71, 0.629, 8.037], [7.489, 8.835, 5.467], [3.337, 1.136, 12.723], [4.408, 0.924, 6.447], [0.037, 6.59, 12.094], [2.978, 1.338, 11.158], [7.22, 0.104, 7.524], [4.23, 5.201, 12.341], [5.75, 8.758, 8.34], [9.016, 5.047, 7.562], [2.831, 7.26, 6.506], [1.817, 2.498, 11.162], [2.548, 10.395, 10.542], [1.318, 0.357, 6.443], [1.547, 7.996, 7.233], [1.514, 3.548, 9.926], [2.681, 5.779, 12.508], [1.913, 7.811, 11.11], [7.268, 7.373, 6.148], [4.265, 6.544, 6.829], [7.988, 7.296, 12.002], [5.257, 3.793, 6.841], [1.049, 0.831, 7.98], [6.739, 6.296, 11.627], [5.643, 7.14, 6.187], [7.098, 10.354, 5.912], [5.654, 10.207, 12.565], [4.212, 8.405, 10.323], [0.276, 7.023, 7.516], [9.684, 10.292, 11.276], [5.316, 6.418, 12.47], [0.21, 3.05, 9.16], [8.124, 0.929, 5.25], [9.355, 7.281, 11.142], [4.472, 9.786, 16.667], [0.515, 2.086, 26.232], [0.516, 7.34, 26.23], [5.768, 3.239, 26.653], [0.481, 9.859, 21.17], [5.741, 3.984, 21.132], [9.269, 8.49, 26.654], [9.266, 9.925, 25.126], [0.619, 0.994, 22.413], [9.318, 7.42, 22.843], [2.261, 8.488, 26.656], [7.515, 7.342, 26.235], [7.515, 0.836, 24.645], [4.015, 0.836, 24.643], [2.266, 4.674, 25.133], [5.766, 8.49, 26.662], [9.266, 6.048, 26.603], [5.664, 7.532, 22.825], [7.74, 10.276, 20.918], [2.102, 7.431, 22.404], [5.75, 8.915, 21.288], [2.385, 9.014, 21.062], [7.74, 0.975, 22.532], [9.144, 2.383, 19.461], [7.519, 3.562, 24.838], [4.016, 6.087, 24.648], [0.519, 6.079, 24.65], [4.845, 1.281, 14.672], [0.517, 3.553, 24.841], [4.015, 7.338, 26.234], [5.763, 0.798, 26.6], [2.265, 9.923, 25.125], [3.978, 5.135, 20.935], [0.516, 8.803, 24.832], [2.268, 6.046, 26.604], [5.767, 4.679, 25.129], [0.462, 4.434, 21.296], [3.892, 0.994, 22.573], [7.483, 5.06, 20.99], [5.765, 9.927, 25.131], [9.269, 4.677, 25.132], [7.513, 6.339, 22.579], [5.743, 4.206, 19.016], [9.147, 4.916, 22.991], [2.353, 3.566, 21.28], [9.451, 2.144, 22.355], [2.264, 3.235, 26.661], [0.78, 4.154, 16.351], [4.016, 3.561, 24.844], [1.619, 9.068, 16.255], [2.327, 4.96, 22.979], [3.914, 6.422, 22.516], [5.724, 4.93, 22.951], [9.265, 0.796, 26.598], [4.017, 8.81, 24.845], [0.515, 0.829, 24.647], [2.24, 2.187, 22.916], [9.26, 10.14, 23.007], [7.515, 6.088, 24.65], [4.02, 10.239, 21.012], [9.273, 8.746, 21.322], [9.266, 3.238, 26.658], [5.764, 6.048, 26.603], [4.303, 2.574, 21.426], [7.516, 2.092, 26.228], [0.444, 6.072, 22.515], [7.515, 8.81, 24.844], [2.264, 0.793, 26.597], [4.015, 2.088, 26.229], [9.039, 3.671, 20.966], [2.329, 10.129, 22.92], [7.454, 7.762, 21.126], [10.116, 6.795, 18.835], [4.46, 4.116, 13.511], [0.918, 6.573, 14.793], [1.348, 5.101, 10.38], [4.175, 3.598, 16.791], [7.03, 3.454, 13.6], [5.754, 6.76, 17.317], [7.001, 3.668, 16.348], [7.091, 2.553, 21.502], [7.085, 9.267, 16.819], [5.823, 10.439, 22.88], [5.783, 3.199, 17.493], [8.036, 0.208, 18.521], [1.313, 6.64, 18.38], [2.505, 1.006, 17.337], [6.01, 9.088, 19.206], [10.325, 5.528, 15.675], [2.374, 3.923, 19.26], [2.717, 9.704, 17.442], [1.96, 9.48, 19.098], [9.763, 9.577, 14.801], [9.894, 0.786, 15.165], [6.075, 1.526, 17.985], [9.504, 5.197, 19.294], [4.082, 7.733, 20.848], [10.612, 7.15, 20.712], [4.285, 1.963, 10.422], [1.274, 1.895, 20.663], [9.512, 6.556, 16.994], [3.707, 8.051, 18.058], [0.824, 2.466, 18.378], [3.619, 5.771, 18.561], [1.39, 8.88, 13.695], [9.266, 8.462, 19.086], [6.678, 2.05, 11.987], [8.657, 1.77, 14.398], [5.619, 8.517, 17.519], [3.09, 2.658, 14.762], [9.13, 4.891, 14.587]]}, "run_times": ["melt and quench of 2 cells with the learned potential PET-MAD, 64 runs (183 atoms): 2,870 to 6,989 s each on 4 vCPUs (AMD EPYC, Intel Xeon).", "r²SCAN relaxation, 127 runs (183 atoms): 169 to 1,057 s each on 16 vCPUs (AMD EPYC, Intel Xeon).", "HSE06 single point, 3 runs (183 atoms): 567 to 1,254 s each on 16 vCPUs (AMD EPYC, Intel Xeon)."]}